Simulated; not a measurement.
{"formula": "LaFeGaAl2", "space_group": "P4/mmm", "property": "altermagnetism and spin splitting", "method": {"name": "r²SCAN", "program": "dft", "known_error": "Its classing of a given order agreed with a second analysis for all 137 antiferromagnets in our tests, so it is as sure as the calculated order and structure."}, "notes": ["The remaining notes are on the crystal's structure and ground state.", "r²SCAN puts the magnetic metals Cr, Fe and Co too low in energy beside many of their compounds, so one that has been made can seem unstable, most of all where that element is among its competing phases.", "r²SCAN can give a metal moments that are too large, or that the real one lacks, and can choose the wrong order."], "structure": {"cell": {"a": 4.586, "c": 4.619}, "sites": [["La", "1a", 0, 0, 0], ["Fe", "1d", 0.5, 0.5, 0.5], ["Ga", "1c", 0.5, 0.5, 0], ["Al", "2e", 0, 0.5, 0.5]], "relaxed_in": "r²SCAN", "starting_structure": "a calculated one from the Alexandria database"}, "values": {"is_altermagnet": false, "largest_spin_moment_within_a_sphere_μB": 1.33}, "ground_state": {"method": "r²SCAN", "program": "dft", "energy_above_hull_meV_per_atom": 162, "magnetic_order": "antiferromagnetic"}, "notes_on_the_results": {"notes": ["In the calculated order, spins are opposed in half of the Fe–Fe pairs at 4.59 Å and in none at 4.62 Å. The real crystal's pattern can be another.", "It isn't an altermagnet, since a translation takes one spin's atoms to the other's, which makes the two spins' bands the same at every k-point. None of the orders that were searched is one."]}}